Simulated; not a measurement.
{"defect": "a vacancy of Si", "passivant": "4 H", "place": "3.1 Å into the Si₀.₇₅Ge₀.₂₅ from interface 1, the upper (001) face of Si₀.₇₅Ge₀.₂₅ under SiO₂", "stack": "HfO₂/SiO₂ on Si₀.₇₅Ge₀.₂₅(001)", "series": ["H at one Si vacancy (at Si77, a vacancy of Si) in a stack of HfO₂/SiO₂ on Si₀.₇₅Ge₀.₂₅(001), by the number of passivating atoms", "4 H, at the vacancy that Si77 leaves in a stack of HfO₂/SiO₂ on Si(001), and in stacks of the same bonding, by the channel's share of Ge"], "model": "The clean cell has 289 atoms and is 10.9 × 10.9 Å in the plane. It repeats 16 Å of Si₀.₇₅Ge₀.₂₅, 6 Å of amorphous SiO₂, 10 Å of amorphous HfO₂ and 6 Å of amorphous SiO₂, with no vacuum. The cell is a periodic stack of 16 Å of Si₀.₇₅Ge₀.₂₅(001), at Si's r²SCAN lattice in the plane, and 10 Å of amorphous HfO₂, of about 9.5 g/cm³, with 6 Å of amorphous SiO₂ between them on each side. The alloy is ordered, and its outermost plane on each face is all Si. The channel's two faces have 24 Si–O and 4 Si–H bonds, and 2 Si–Si between their own atoms. The film has just enough oxygen to close every shell. The learned potentials NEP89 and PET-MAD melted the film and cooled it over about 160 ps, with restraints that kept the faces' chosen bonds, the layers and a small dipole, and kept it from crystallising. It was chosen from several such quenches for a clean gap and a weak field in the channel, in r²SCAN, as HfO₂/SiO₂ on Si(001), whose elements were then changed. r²SCAN made and undid 12 defects in it, to let it settle, and relaxed its atoms and its period. A real interface has many local structures, and this is only one model.", "method": "Plane-wave PAW DFT in our DFT code, with waves that fade out about a cutoff of 510 eV and end at 561, the one k-point (¼, ¼, ¼) and 0.01 eV of Gaussian smearing. The meta-GGA r²SCAN and the screened hybrid HSE06 each relaxed all the atoms, at a fixed lattice. The learned potential PET-MAD, which knows no charge, relaxed 66 starts of the bare defect and 56 with the passivant, and proposed their forms. Rough neutral single points, and then the relaxed states' orbitals, suggested which charges could be stable with the Fermi level between about -0.3 and 1.2 eV on HSE06's scale below. No charge past ±4 was tried, nor past ±2 in a cell that differs from the clean one only by an O atom or an added H. r²SCAN relaxed the likeliest forms, and any that were built by rule, with the charge +4, +3, +2, +1, 0, −1, −2, −3 or −4 when bare and +2, +1, 0, −1 or −2 with the passivant. In each charge that the bare defect or the passivated one held, it also relaxed any new form among the lowest two that another learned potential found from those forms and 32 or more distortions. For the bare and the passivated defect that search had two rounds, whose starts and forms are counted together, repeats included. The second had more and other distortions, and handed up to twice as many forms to r²SCAN. In the end each charge's Gaussian was moved across the layers from the defect's centre, by its fitted dipole over that charge and by 4 Å at most. The dipole was fitted again there, and that correction is the one used unless it gave a lower energy. The forms were then ranked again. HSE06 relaxed the lowest of them, and further starts. Each charge's lowest state was then solved again with a free spin and a search for lower electronic states. A charge counts only if it stays at the defect, and its periodic images are removed by this study's own solution of Komsa and Pasquarello's model for layered dielectrics. The single points are only of the charges that HSE06 holds. So small a cell can't show a shallow level. A layer's band edges are calculated apart, in the same functional on a k-mesh, and lined up by the potential at its inner atoms. They are the bulk material's, and lack a thin layer's confinement, though a monolayer's are those of the lone sheet. A crystal's have r²SCAN's shift from spin–orbit coupling, which nothing else has, and a glass's lie in the tails of its bands. No energy has vibrations or temperature.", "known_errors": "Against 10 measured activation energies of H₂'s reaction with dangling bonds and of the H's loss, with zero-point terms, HSE06 was 0.35 eV off on average (16% of their size). That missed our marks, but beat predicting no change between like cases. The others' mean misses were: HISS 0.36 eV (17%), r²SCAN 0.39 eV (18%). At the Si and Ge of a channel, its barriers counted from H₂ in the gas were on average 0.33 eV too low (21%), and its energies to free an H atom 0.48 eV too high (18%). Some of the measured barriers count from H₂ dissolved in the oxide, which could move that first error by 0.1 eV (6%) either way. Those are all in Si, SiGe, SiC or SiO₂, and no other material's, passivant's or step's energy was checked. r²SCAN's anharmonic X–H stretches were on average 2.6% from 12 measured ones, some of them on free surfaces. That failed our check, as it did no better between like cases than predicting no change. Against 10 measured levels of dangling bonds at Si and SiC under SiO₂, HSE06 was 0.58 eV off on average (28% of the gap). That failed our check, as it did no better between like cases than predicting no change. On Si its +1/0 levels were on average 0.31 eV too low (28%), and its 0/−1 levels 0.13 eV too high (12%). On SiC those of a C adatom over a second-layer C, which may not be the measured centre, were 2.01 eV too high (62%). Against 46 measured levels of main-group defects in bulk crystals, placed in the middle of such stacks' channels, HSE06 gave a value for 43, and was 0.13 eV off on average (7% of the gap). That missed our marks, but beat predicting no change between like cases. Against 24 measured levels of transition metals placed likewise, HSE06 was 0.18 eV off on average (13% of the gap). That passed our check. Against 9 measured levels in insulators, which are less surely assigned, HSE06 gave a value for 7, and was 0.54 eV off on average (8% of the insulator's calculated gap), mostly too low. That missed our marks, but beat predicting no change between like cases. Against 36 measured valence offsets at insulators, HSE06 was 0.73 eV off on average (36% of their size), mostly too low. That missed our marks, but beat predicting no change between like cases. HSE06's isotropic hyperfine couplings were a median of 22% from 9 measured ones. That missed our marks, but beat predicting no change between like cases. This stack's HSE06 barrier for holes from amorphous HfO₂ into amorphous SiO₂, as a mean over its interfaces, is 0.54 eV (53%) under the median of 2 laboratories' measurements. A 4×4 k-mesh moved r²SCAN's formation energies of seven defects by up to 0.03 eV (about 1%) in a stack on Si that is 12 Å wide, and a Si vacancy's by 0.18 eV (about 5%) in one of 11 Å. The search for forms had one round unless the method says two, and it can miss a lower one, above all in a glass. After one round, a harder search put some charge over 0.1 eV lower in r²SCAN in 18 of 70 random defects, by 0.55 eV on average (19% of those formation energies) and up to 1.3. After two, a third round did so in 8 of 50 others, by 0.47 eV on average (23% of those formation energies) and up to 1.0. A state with fewer than two unpaired electrons had our DFT code's light search for lower electronic states, and its standard one lowered none of 180 such states. In 139 defects, VASP's r²SCAN levels on the same structures differed by 0.02 eV on average (0.8% of the first layer's HSE06 gap). In 73 cases drawn at random, a wider search from another seed found a passivated form over 0.1 eV lower in r²SCAN for 21, by up to 3.44 eV (74% of its binding energy). In 69 cases, VASP's r²SCAN binding energy on the same structures differed by 0.03 eV on average (0.5%).", "notes": ["The lone interstitial: In HSE06's charge +1 it brings the new bonds Si39–H290 and Si47–H290. In HSE06's charge −1 it brings the new bond Si52–H290.", "Where a charge has rebonded, that goes into its binding and reaction energies too.", "Bare: In HSE06's charge −2 every held start rebonded, so that the defect left the site at which it was made, or spread into the glass. A level to a charge that stayed includes that rearrangement, which needn't be undone when the carrier returns.", "Bare: In r²SCAN charge −1 lies 0.44 eV lower, by its relaxation alone, once the defect has moved to a site nearby, which isn't counted here.", "Bare: At a level outside the gap of Si₀.₇₅Ge₀.₂₅, one of the two charges would in time give its carrier to those bands. It stays at the defect here, since this thin cell's gap is wider or its own atoms hold it.", "With the passivant: Other charges were tried only in r²SCAN, which gave none that HSE06 took up. This cell can't show a shallow level."], "conventions": "Edges, levels and orbitals count from each functional's own valence edge of Si₀.₇₅Ge₀.₂₅, where that layer comes nearest to the bare defect, though a lone interstitial inside that layer counts from the edge at its own place. A built-in field makes that edge vary with depth, which moves any energy that changes the charge. A binding energy is what it takes to remove the passivant, and a reaction energy is negative where passivation gives energy off. An energy at an edge or at mid-gap has the Fermi level there in Si₀.₇₅Ge₀.₂₅, and each defect in its lowest held charge. Atoms keep their numbers in the clean stack, added ones follow those, and z runs across the layers. Each near atom is at its periodic image nearest the defect, so a bond may cross the cell's edge. An IAO charge is an atom's charge in our DFT code's intrinsic atomic orbitals.", "band_edges_eV": {"HSE06": {"Si₀.₇₅Ge₀.₂₅": {"valence": 0.0, "conduction": 0.91}, "amorphous SiO₂": {"valence": -4.23, "conduction": 3.24}, "amorphous HfO₂": {"valence": -3.47, "conduction": 2.09}}, "HISS": {"Si₀.₇₅Ge₀.₂₅": {"valence": 0.0, "conduction": 1.17}, "amorphous SiO₂": {"valence": -4.74, "conduction": 3.8}, "amorphous HfO₂": {"valence": -3.92, "conduction": 2.44}}, "TASK": {"Si₀.₇₅Ge₀.₂₅": {"valence": 0.0, "conduction": 0.84}, "amorphous SiO₂": {"valence": -4.0, "conduction": 4.5}, "amorphous HfO₂": {"valence": -3.19, "conduction": 2.12}}, "r²SCAN": {"Si₀.₇₅Ge₀.₂₅": {"valence": 0.0, "conduction": 0.57}, "amorphous SiO₂": {"valence": -3.61, "conduction": 2.75}, "amorphous HfO₂": {"valence": -2.93, "conduction": 1.52}}, "G₀W₀ from HSE06, in the bulk crystal, on HSE06's scale, with no like correction to the defect's levels": {"known_error": "G₀W₀'s edges aren't shown to be better than the hybrids'. It has no vertex terms or vibrations, its gap of Si is 1.41 eV, or 26% over the 1.12 measured at room temperature, and a start from r²SCAN made seven crystals' gaps 6 to 15% narrower.", "Si₀.₇₅Ge₀.₂₅": {"valence": -0.55, "conduction": 0.63}}}, "binding_energy_eV": {"against 4 free H atoms": {"with both in charge 0": {"HSE06": 12.43, "HISS": 13.14, "r²SCAN": 12.46}, "at the valence edge": {"HSE06": 12.43, "HISS": 13.04, "r²SCAN": 12.46}, "at mid-gap": {"HSE06": 12.31, "HISS": 13.02, "r²SCAN": 12.27}, "at the conduction edge": {"HSE06": 11.4, "HISS": 12.16, "r²SCAN": 11.7}}, "against 4 separate atoms of interstitial H, as found at one place 6.6 Å into the Si₀.₇₅Ge₀.₂₅": {"at the valence edge, where HSE06 gives that the charge +1": {"HSE06": 7.65, "r²SCAN": 8.09}, "at mid-gap, where HSE06 gives that the charge +1": {"HSE06": 9.36, "r²SCAN": 9.04}, "at the conduction edge, where HSE06 gives that the charge −1": {"HSE06": 6.96, "r²SCAN": 7.39}}}, "reaction_energy_at_mid-gap_eV": {"exchanging atoms with H₂ molecules": {"HSE06": -3.25, "HISS": -3.98, "r²SCAN": -2.93}}, "effect on the gap of Si₀.₇₅Ge₀.₂₅": {"bare, it has a deep level in the gap, with a charge that has rebonded; with the passivant, it is neutral across the gap": ["HSE06", "HISS", "r²SCAN"]}, "lowest_held_charges_as_the_Fermi_level_rises_through_that_gap": {"bare": {"HSE06": ["0", "−1", "−2"], "HISS": ["+1", "0", "−1", "−2"], "TASK": ["0", "−2"], "r²SCAN": ["0", "−2"]}, "passivated": {"HSE06": ["0"], "HISS": ["0"], "r²SCAN": ["0"]}}, "charge_transition_levels_eV": {"bare": {"+1/0": {"HSE06": -0.11, "HISS": 0.09, "TASK": -0.31, "r²SCAN": -0.23}, "0/−1": {"HSE06": 0.35, "HISS": 0.47, "TASK": 0.31, "r²SCAN": 0.23}, "0/−2": {"HSE06": 0.4, "HISS": 0.68, "TASK": 0.31, "r²SCAN": 0.19}, "−1/−2": {"HSE06": 0.44, "HISS": 0.89, "TASK": 0.3}}, "passivated": "No deep level was found."}, "agreement_of_the_functionals": {"spread_of_the_binding_energy_at_mid-gap": "0.75 eV, or 6% of HSE06's binding energy", "all_give_the_reaction_with_the_elements_one_sign": true, "all_give_one_effect_on_the_gap": true}, "bare_at_mid-gap_in_HSE06": [{"charge": "−2", "net_spin_moment_mu_B": 0, "atoms": [{"atom": "Si82", "bonds_angstrom": {"Si90": 2.351, "Si93": 2.365, "Si69": 2.39, "Ge74": 2.408}, "bond_angles_degrees": [98.1, 99.0, 105.3, 108.3, 118.8, 122.2], "iao_charge": -0.09, "iao_charge_in_the_clean_stack": -0.07}, {"atom": "Si69", "bonds_angstrom": {"Si85": 2.387, "Si82": 2.39, "Si66": 2.6}, "bond_angles_degrees": [98.0, 98.3, 107.3], "iao_charge": 0.06, "iao_charge_in_the_clean_stack": 0.03}, {"atom": "Si85", "bonds_angstrom": {"Si94": 2.355, "Si69": 2.387, "Si95": 2.4, "Ge80": 2.426}, "bond_angles_degrees": [98.9, 100.7, 106.3, 107.4, 113.4, 126.1], "iao_charge": -0.19, "iao_charge_in_the_clean_stack": -0.16}, {"atom": "Si66", "bonds_angstrom": {"Si63": 2.37, "Si58": 2.4, "Si76": 2.468, "Si69": 2.6}, "bond_angles_degrees": [102.0, 105.0, 105.1, 113.8, 114.0, 115.6], "iao_charge": 0.01, "iao_charge_in_the_clean_stack": 0.01}, {"atom": "Si61", "bonds_angstrom": {"Si68": 2.339, "Si55": 2.351, "Si50": 2.37}, "bond_angles_degrees": [99.4, 100.0, 102.0], "iao_charge": -0.24, "iao_charge_in_the_clean_stack": 0.0}, {"atom": "Ge62", "bonds_angstrom": {"Si70": 2.435, "Si54": 2.445, "Ge53": 2.463}, "bond_angles_degrees": [95.2, 96.8, 97.1], "iao_charge": -0.25, "iao_charge_in_the_clean_stack": -0.07}, {"atom": "Si78", "bonds_angstrom": {"Si86": 2.367, "Ge87": 2.449, "Si72": 2.567}, "bond_angles_degrees": [96.5, 102.0, 105.3], "iao_charge": 0.06, "iao_charge_in_the_clean_stack": 0.03}], "distances_across_the_defect_angstrom": {"Si69–Si85": 2.39, "Si82–Si69": 2.39, "Si69–Si66": 2.6, "Si85–Si66": 3.77, "Si82–Si66": 3.78, "Si82–Si85": 3.85}, "new_bonds_angstrom": {"Si66–Si69": 2.6, "Si69–Si82": 2.39, "Si69–Si85": 2.39}, "broken_bonds_angstrom": {"Si61–Si69": 3.46, "Ge62–Si69": 3.29, "Si69–Si78": 2.84}, "largest_move_of_a_host_atom_angstrom": {"within 5 Å": 1.96, "beyond": 0.27}, "localised_orbitals": [{"eV": 0.66, "spin": "both", "filling": 1.0, "share_on_the_near_atoms": 0.43, "largest_shares": {"Si61": 0.21, "Ge62": 0.12, "Si70": 0.09, "Si68": 0.06}}, {"eV": 1.57, "spin": "both", "filling": 0.0, "share_on_the_near_atoms": 0.47, "largest_shares": {"Si69": 0.14, "Si78": 0.13, "Hf140": 0.08, "Si66": 0.06}}], "included_correction_for_periodic_images_eV": -0.27}], "passivated_in_HSE06": [{"charge": "0", "net_spin_moment_mu_B": 0, "atoms": [{"atom": "H290", "bonds_angstrom": {"Si82": 1.473}, "iao_charge": -0.09}, {"atom": "H291", "bonds_angstrom": {"Si69": 1.469}, "iao_charge": -0.09}, {"atom": "H292", "bonds_angstrom": {"Si85": 1.472}, "iao_charge": -0.09}, {"atom": "H293", "bonds_angstrom": {"Si66": 1.476}, "iao_charge": -0.09}, {"atom": "Si82", "bonds_angstrom": {"H290": 1.473, "Si90": 2.314, "Si93": 2.326, "Ge74": 2.386}, "bond_angles_degrees": [102.4, 103.2, 110.3, 110.9, 112.0, 117.4], "iao_charge": 0.05, "iao_charge_in_the_clean_stack": -0.07}, {"atom": "Si69", "bonds_angstrom": {"H291": 1.469, "Si61": 2.336, "Si78": 2.349, "Ge62": 2.385}, "bond_angles_degrees": [104.9, 105.8, 107.3, 109.1, 114.2, 114.6], "iao_charge": 0.13, "iao_charge_in_the_clean_stack": 0.03}, {"atom": "Si85", "bonds_angstrom": {"H292": 1.472, "Si94": 2.342, "Si95": 2.352, "Ge80": 2.393}, "bond_angles_degrees": [103.1, 105.9, 106.1, 109.4, 110.5, 120.7], "iao_charge": -0.05, "iao_charge_in_the_clean_stack": -0.16}, {"atom": "Si66", "bonds_angstrom": {"H293": 1.476, "Si76": 2.337, "Si63": 2.338, "Si58": 2.362}, "bond_angles_degrees": [103.6, 105.7, 109.3, 110.6, 112.0, 115.1], "iao_charge": 0.11, "iao_charge_in_the_clean_stack": 0.01}], "distances_across_the_defect_angstrom": {"Si69–Si66": 4.18, "Si82–Si69": 4.18, "Si82–Si85": 4.25, "Si85–Si66": 4.29, "Si69–Si85": 4.3, "Si82–Si66": 4.37}, "new_bonds_angstrom": {"Si66–H293": 1.48, "Si69–H291": 1.47, "Si82–H290": 1.47, "Si85–H292": 1.47}, "largest_move_of_a_host_atom_angstrom": {"within 5 Å": 0.29, "beyond": 0.1}, "included_correction_for_periodic_images_eV": 0.0, "near_atoms_angstrom": {"H292": [0.58, 0.65, 0.71], "H291": [0.52, -0.59, -0.82], "H293": [-0.72, 0.66, -0.74], "H290": [-0.35, -0.75, 0.92], "Si69": [1.4, -1.47, -1.59], "Si82": [-1.46, -1.54, 1.46], "Si85": [1.45, 1.55, 1.47], "Si66": [-1.5, 1.53, -1.64], "Ge74": [-2.68, -2.6, -0.31], "Si78": [2.65, -2.73, -0.04], "Ge80": [2.69, 2.8, -0.15], "Si90": [-3.08, -0.21, 2.44], "Si76": [-2.74, 2.86, -0.17], "Ge62": [2.71, 0.0, -2.93], "Si94": [3.11, 0.29, 2.54], "Si61": [0.0, -2.73, -2.97], "Si63": [-0.04, 2.81, -2.95], "Si58": [-2.78, 0.08, -3.0], "Si95": [0.18, 3.12, 2.67], "Si93": [-0.66, -3.34, 2.69], "Ge81": [-4.08, 1.36, 1.03], "Ge87": [1.34, -4.07, 1.51], "O105": [2.55, -0.5, 3.86], "O101": [-2.67, 0.63, 3.77], "H104": [-0.39, -2.99, 4.12]}}], "hydrogen's_vibrations_in_r²SCAN": {"charge": "0", "stretches_with_only_that_bond's_atoms_moving_per_cm": [{"bond": "Si66–H293", "length_angstrom": 1.475, "with_H": {"harmonic": 2267, "anharmonic_fundamental": 2199}, "with_D": {"harmonic": 1631, "anharmonic_fundamental": 1596}}], "harmonic_modes_of_its_H_with_all_other_atoms_held_per_cm": [484, 513, 542, 584, 594, 606, 624, 679, 2228, 2235, 2250, 2284], "their_zero_point_energy_eV": {"H": 0.845, "D": 0.597}}, "higher_forms_with_the_passivant": {"charge 0": {"r²SCAN": [{"eV_higher": 1.78, "net_spin_moment_mu_B": 0, "new_bonds_angstrom": {"Si66–H293": 1.48, "Si69–H291": 1.67, "Si78–H291": 1.6, "Si82–H290": 1.48, "Si85–H292": 1.48}, "broken_bonds_angstrom": {"Si69–Si78": 3.13}}]}}, "charges_tried_and_not_held_with_the_passivant": {"r²SCAN": {"+2": "a hole lay in the stack's own filled states, wholly or in part", "−2": "an electron lay in the stack's own empty states, wholly or in part"}}, "binding_energy_in_a_second_code_eV": {"about": "r²SCAN single points on the same structures, against 4 free H atoms, with both cells in charge 0 and no correction for their images.", "VASP 6.6.1": 12.51, "our DFT code": 12.46}, "run_times": ["r²SCAN relaxation in our DFT code, 52 runs (288 to 292 atoms): 197 to 4,539 s each on 16 vCPUs (AMD EPYC, AMD EPYC 9755, Intel Xeon).", "search of the defect's forms with the learned potential PET-MAD, 6 runs (288 to 292 atoms): 362 to 641 s each on 16 vCPUs (AMD EPYC, Intel Xeon).", "r²SCAN single point with a search for lower states in our DFT code, 4 runs (289 to 290 atoms): 242 to 362 s each on 32 vCPUs (AMD EPYC).", "r²SCAN rough single points on the proposed forms in our DFT code, 13 runs (288 to 292 atoms): 138 to 498 s each on 16 vCPUs (AMD EPYC, Intel Xeon).", "r²SCAN relaxation in our DFT code, 27 runs (288 to 292 atoms): 275 to 2,118 s each on 32 vCPUs (AMD EPYC, AMD EPYC 9755, Intel Xeon).", "r²SCAN relaxation in our DFT code, 21 runs (288 atoms): 19 to 57 s each on one H100.", "relaxations with a learned potential, and not DFT, 17 runs (288 to 292 atoms): 4 to 14 s each on one shared H100.", "r²SCAN single point with a search for lower states in our DFT code, 6 runs (288 to 292 atoms): 20 to 83 s each on one H100.", "HSE06 relaxation in our DFT code (289 atoms): 642 s on 32 vCPUs (AMD EPYC).", "HSE06 single point with a search for lower states in our DFT code, 3 runs (289 to 290 atoms): 76 to 87 s each on one H200.", "HSE06 relaxation in our DFT code, 13 runs (288 to 292 atoms): 24 to 121 s each on one H100.", "HSE06 single point with a search for lower states in our DFT code, 7 runs (288 to 292 atoms): 71 to 195 s each on one H100.", "HISS single point with a search for lower states in our DFT code, 6 runs (288 to 292 atoms): 83 to 274 s each on one H100.", "TASK single point with a search for lower states in our DFT code, 4 runs (288 atoms): 22 to 36 s each on one H100.", "TASK single point with a search for lower states in our DFT code (289 atoms): 222 s on 32 vCPUs (AMD EPYC).", "r²SCAN displacements of hydrogen in our DFT code (292 atoms): 1,645 s on 16 vCPUs (AMD EPYC).", "HSE06 relaxation in our DFT code, 3 runs (290 atoms): 25 to 29 s each on one H200."]}